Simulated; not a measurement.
{"material": "amorphous SiO₂/largely crystalline HfO₂ with an oxide layer of 50% Gd and 50% La", "family": "dipole layers between amorphous silica and largely crystalline hafnia", "design": {"dopant": "La", "codopant": "Gd", "share": 50}, "added_cations_1e14_per_cm2": {"Gd": 3.63, "La": 3.63}, "method": "Learned potentials made this structure. NEP89 quenched the two films, and PET-MAD relaxed them, and then, with every mass set to 25 u, melted the middle of the stack at 5000 K, held it at 3200 K for 4.5 ps, cooled it to 1400 K in 9 ps and then to 100 K, and relaxed it. r²SCAN in VASP at 420 eV (PAW, Γ point, dipole correction) then relaxed it for up to 12 steps, towards 0.12 eV/Å. Atoms tagged 0 stayed where the potentials put them, and those tagged 2 moved as one body. A threshold shift is the vacuum step of a blank, which is the same stack with a layer of HfO₂, less this stack's. The learned potential is poor for open 4f shells, so it melted Y in place of Gd, and only the DFT relaxation tells the two apart. There Gd is trivalent, with its 4f electrons held in the core, so their levels are left out of the gap. Our DFT code has no PAW file of Eu, Gd or Yb with 4f in the core, so VASP calculated these cells. The undoped ones are our DFT code's.", "check_against_measurements": "This method missed its check: for six elements, differences between mean shifts were 0.32 V off, where 0.25 was allowed and predicting no change gives 0.44. That supports a large change's direction, and not its size. The other quantities are unchecked. Measured with Gd alone, in other stacks: about −0.35 V from a cap of unknown dose, though +0.11 V without the gate's silicon overlayer (Caraveo-Frescas et al., Applied Physics Letters, 2012).", "limits": "There is no silicon channel, gate metal or fixed charge, and the layer was put at the interface by hand. The potentials have no explicit long-range electrostatics. PET-MAD's energies favour large dipoles more than r²SCAN's do, so it probably exaggerates differences between layers. The slab's free faces can set its gap. The melt's height is fixed by an assumed volume for each oxide, which the added thickness mostly repeats.", "note": "This is one small glass. Its step scatters from glass to glass by 0.6 to 1.2 V, depending on the layer, so only the mean of many is a prediction. A state's shares are of its weight inside VASP's PAW spheres, and another division would give other shares.", "zero_of_the_shifts": "The blank only adds HfO₂ to HfO₂, which should shift nothing, yet its vacuum step lies 0.26 ± 0.05 V from that of the stack with no layer, for an unknown cause. So the zero of these shifts is unsure by about that much, and those from the blank were mostly more negative than the measured ones.", "threshold_shift_of_all_cells_V": {"mean": -0.617, "standard_error": 0.077, "cells": 128, "mean_from_the_stack_with_no_layer": -0.352}, "r2SCAN": {"vacuum_step_hafnia_less_silica_eV": -2.182, "slab_gap_eV": 3.157, "highest_filled_state_shares": {"O": 0.93, "Si": 0.0, "Hf": 0.0, "Gd": 0.04, "La": 0.03}, "lowest_empty_state_shares": {"O": 0.14, "Si": 0.0, "Hf": 0.86, "Gd": 0.0, "La": 0.0}, "threshold_shift_V": 0.76, "largest_force_left_eV_per_angstrom": 0.188, "dopants": {"Gd": {"effective_coordination_number": 5.12, "oxygen_bond_angstrom": 2.244, "share_of_its_oxygens_on_Si": 0.61, "share_of_its_oxygens_on_Hf": 0.44}, "La": {"effective_coordination_number": 5.13, "oxygen_bond_angstrom": 2.385, "share_of_its_oxygens_on_Si": 0.74, "share_of_its_oxygens_on_Hf": 0.16}}, "Si_O_Si_bridges": 37, "oxygens_on_one_Si": 22, "O_O_bonds": 0}, "structure_from_the_learned_potentials": {"cell_angstrom": [10.5, 10.5, 29.0], "elements": "O O Si O O O O O O Si Si O Si Si Si O O O Si O O O Si O O O Si Si O O Si O O O Si O Si O O Si O O O O O Si O Si O Si Si O O Si Si Si O O O O O Si O O O O Si Si O O O O Hf Hf O Hf O O Hf O Hf O O Hf Hf O Hf O Hf O O O O O O Hf O O O O O Hf O Hf O O Hf Hf O O Hf O O O O O O O O O Hf O O O O Hf O O Hf Hf Hf O O Hf O Hf Hf O O O O O Hf O O O Gd O O O O Gd O La La Gd O O O La Gd O La O", "tags": "10000100011111010100010000011110100100011101110110011100100100010010101011121212111122212122221111112211112121212221212212112212111122222222112211111111111111111111", "positions_angstrom": [[5.068, 4.105, 10.003], [2.27, 1.735, 8.266], [4.449, 5.534, 6.068], [8.019, 7.15, 5.076], [8.524, 3.012, 6.3], [0.72, 4.413, 10.308], [5.318, 6.712, 5.327], [0.569, 9.319, 8.516], [6.514, 10.289, 7.566], [2.978, 0.799, 9.426], [4.273, 3.809, 16.462], [5.994, 8.688, 9.789], [4.376, 9.457, 16.424], [0.667, 1.136, 11.456], [6.81, 8.898, 8.383], [8.179, 2.686, 13.254], [5.598, 1.404, 5.703], [8.354, 9.048, 9.011], [6.651, 0.181, 5.968], [6.735, 7.722, 7.273], [9.37, 0.597, 7.719], [4.118, 2.865, 12.232], [8.494, 4.187, 7.413], [1.124, 5.967, 8.191], [9.398, 8.479, 6.766], [2.342, 7.92, 7.044], [1.857, 1.486, 6.678], [9.921, 3.446, 10.004], [4.345, 1.464, 9.979], [10.162, 5.398, 20.148], [7.577, 3.512, 12.011], [7.057, 4.287, 8.113], [2.352, 6.296, 10.663], [2.818, 5.676, 5.974], [5.484, 4.293, 8.458], [4.977, 6.402, 18.456], [4.62, 2.615, 6.2], [8.17, 0.663, 5.531], [8.886, 5.684, 6.996], [5.555, 8.693, 11.433], [4.95, 3.534, 15.031], [3.945, 8.368, 11.36], [1.88, 10.378, 6.446], [1.994, 0.601, 10.699], [10.314, 1.928, 10.312], [0.975, 5.998, 9.815], [4.791, 5.529, 7.663], [8.082, 3.421, 16.364], [5.923, 10.04, 12.277], [1.972, 9.331, 7.679], [1.638, 6.504, 6.724], [8.684, 3.928, 10.905], [10.229, 10.494, 12.111], [2.896, 7.282, 11.938], [9.27, 1.555, 6.396], [6.573, 7.714, 5.654], [3.643, 5.317, 16.362], [0.367, 1.914, 6.119], [4.869, 4.063, 5.468], [6.508, 2.409, 11.343], [4.868, 2.918, 7.802], [9.285, 6.987, 6.114], [3.149, 9.836, 8.671], [6.793, 4.761, 12.592], [9.59, 3.572, 8.441], [6.321, 9.27, 5.181], [4.954, 2.697, 10.882], [9.541, 9.507, 8.022], [0.941, 2.124, 12.703], [3.066, 2.214, 5.881], [10.284, 6.922, 10.278], [0.346, 6.641, 5.723], [2.881, 1.609, 18.347], [8.224, 4.648, 19.766], [1.889, 8.244, 18.548], [3.172, 0.691, 22.387], [4.916, 1.098, 18.546], [8.422, 9.783, 21.908], [5.148, 9.922, 19.736], [6.67, 7.378, 23.922], [3.14, 6.697, 17.708], [3.392, 8.111, 16.221], [0.064, 0.479, 15.955], [6.694, 2.002, 18.433], [10.171, 5.939, 22.398], [3.168, 4.565, 23.872], [8.425, 3.274, 23.495], [6.664, 5.771, 20.295], [4.923, 8.526, 23.493], [0.626, 4.923, 13.86], [1.423, 7.055, 22.106], [4.92, 1.81, 22.102], [4.922, 7.057, 22.104], [3.17, 9.815, 23.855], [1.588, 7.958, 12.587], [8.461, 9.693, 19.723], [6.666, 7.432, 15.922], [6.634, 3.301, 19.946], [10.146, 0.388, 20.316], [8.582, 8.533, 18.039], [10.17, 7.377, 23.921], [3.172, 5.938, 22.399], [3.167, 5.704, 20.211], [10.092, 1.624, 17.557], [8.987, 7.784, 13.611], [8.372, 6.049, 18.28], [6.671, 5.941, 22.396], [6.806, 7.466, 17.882], [10.176, 2.125, 23.915], [3.242, 0.051, 16.832], [8.422, 8.529, 23.493], [8.441, 3.402, 18.065], [8.427, 4.533, 21.916], [1.426, 1.809, 22.096], [1.417, 9.781, 21.908], [6.744, 0.561, 20.22], [6.674, 9.821, 23.865], [3.083, 2.77, 16.802], [4.927, 9.782, 21.909], [10.176, 4.567, 23.873], [1.236, 9.641, 19.886], [3.172, 2.121, 23.922], [8.425, 0.765, 18.316], [5.22, 9.058, 17.8], [4.917, 4.531, 21.916], [4.921, 3.274, 23.497], [1.399, 5.66, 18.208], [6.672, 4.568, 23.867], [1.576, 4.382, 19.753], [4.944, 4.654, 19.707], [10.182, 7.024, 18.45], [1.154, 0.319, 18.222], [8.42, 7.058, 22.104], [10.174, 0.69, 22.389], [6.672, 2.128, 23.918], [1.422, 8.525, 23.493], [6.672, 0.692, 22.39], [3.174, 7.375, 23.924], [10.171, 9.819, 23.864], [8.423, 1.809, 22.102], [6.988, 2.216, 16.392], [3.125, 0.111, 20.131], [1.424, 3.274, 23.494], [1.422, 4.53, 21.913], [3.571, 6.184, 12.936], [5.253, 9.908, 15.18], [9.687, 1.353, 14.061], [0.185, 7.466, 16.573], [3.308, 3.202, 19.654], [6.21, 7.561, 12.427], [0.896, 2.778, 18.679], [10.124, 8.323, 11.889], [5.293, 3.757, 17.804], [2.136, 4.224, 12.515], [9.65, 6.024, 14.898], [1.367, 9.335, 16.485], [7.712, 4.781, 15.667], [6.672, 8.567, 19.77], [10.145, 8.334, 20.0], [5.566, 5.739, 14.115], [7.058, 8.825, 14.098], [7.874, 0.254, 14.311], [5.979, 1.481, 13.875], [9.557, 2.834, 15.935]]}, "structure_after_r2SCAN": {"cell_angstrom": [10.5, 10.5, 29.0], "elements": "O O Si O O O O O O Si Si O Si Si Si O O O Si O O O Si O O O Si Si O O Si O O O Si O Si O O Si O O O O O Si O Si O Si Si O O Si Si Si O O O O O Si O O O O Si Si O O O O Hf Hf O Hf O O Hf O Hf O O Hf Hf O Hf O Hf O O O O O O Hf O O O O O Hf O Hf O O Hf Hf O O Hf O O O O O O O O O Hf O O O O Hf O O Hf Hf Hf O O Hf O Hf Hf O O O O O Hf O O O Gd O O O O Gd O La La Gd O O O La Gd O La O", "tags": "10000100011111010100010000011110100100011101110110011100100100010010101011121212111122212122221111112211112121212221212212112212111122222222112211111111111111111111", "positions_angstrom": [[5.023, 4.105, 9.989], [2.27, 1.735, 8.266], [4.449, 5.534, 6.068], [8.019, 7.15, 5.076], [8.524, 3.012, 6.3], [0.816, 4.342, 10.255], [5.318, 6.712, 5.327], [0.569, 9.319, 8.516], [6.514, 10.289, 7.566], [3.027, 0.797, 9.389], [4.145, 3.775, 16.157], [5.94, 8.688, 9.735], [4.238, 9.385, 16.166], [0.735, 1.111, 11.356], [6.81, 8.898, 8.383], [8.044, 2.818, 13.268], [5.598, 1.404, 5.703], [8.357, 9.045, 9.026], [6.651, 0.181, 5.968], [6.735, 7.722, 7.273], [9.37, 0.597, 7.719], [4.191, 2.75, 12.147], [8.494, 4.187, 7.413], [1.124, 5.967, 8.191], [9.398, 8.479, 6.766], [2.342, 7.92, 7.044], [1.857, 1.486, 6.678], [10.002, 3.396, 9.97], [4.428, 1.425, 9.878], [10.056, 5.362, 19.824], [7.576, 3.568, 11.921], [7.057, 4.287, 8.113], [2.296, 6.337, 10.632], [2.818, 5.676, 5.974], [5.484, 4.293, 8.458], [4.862, 6.302, 18.144], [4.62, 2.615, 6.2], [8.17, 0.663, 5.531], [8.886, 5.684, 6.996], [5.455, 8.725, 11.339], [4.85, 3.571, 14.736], [3.849, 8.411, 11.294], [1.88, 10.378, 6.446], [2.096, 0.581, 10.69], [10.399, 1.865, 10.181], [0.947, 5.946, 9.795], [4.791, 5.529, 7.663], [7.994, 3.408, 16.084], [5.823, 10.086, 12.142], [1.972, 9.331, 7.679], [1.638, 6.504, 6.724], [8.82, 3.866, 10.939], [10.248, 10.504, 11.99], [2.799, 7.338, 11.889], [9.27, 1.555, 6.396], [6.573, 7.714, 5.654], [3.472, 5.257, 16.128], [0.367, 1.914, 6.119], [4.869, 4.063, 5.468], [6.586, 2.434, 11.193], [4.868, 2.918, 7.802], [9.285, 6.987, 6.114], [3.149, 9.836, 8.671], [6.803, 4.888, 12.331], [9.59, 3.572, 8.441], [6.321, 9.27, 5.181], [5.012, 2.652, 10.783], [9.541, 9.507, 8.022], [0.997, 2.134, 12.572], [3.066, 2.214, 5.881], [10.173, 6.764, 10.235], [0.346, 6.641, 5.723], [2.765, 1.548, 17.98], [8.112, 4.599, 19.436], [1.764, 8.211, 18.218], [3.058, 0.635, 22.022], [4.805, 1.039, 18.195], [8.308, 9.727, 21.544], [5.017, 9.896, 19.401], [6.557, 7.322, 23.557], [3.036, 6.69, 17.404], [3.271, 8.051, 15.871], [-0.115, 0.476, 15.706], [6.574, 1.958, 18.113], [10.058, 5.883, 22.034], [3.054, 4.509, 23.507], [8.311, 3.218, 23.13], [6.561, 5.735, 19.944], [4.809, 8.47, 23.128], [0.66, 4.85, 13.676], [1.309, 6.999, 21.741], [4.807, 1.754, 21.737], [4.808, 7.001, 21.739], [3.056, 9.759, 23.49], [1.481, 8.028, 12.507], [8.34, 9.659, 19.376], [6.494, 7.385, 15.746], [6.51, 3.266, 19.618], [10.029, 0.372, 19.967], [8.454, 8.474, 17.743], [10.056, 7.321, 23.556], [3.058, 5.882, 22.034], [3.058, 5.657, 19.888], [9.967, 1.608, 17.293], [8.943, 7.745, 13.47], [8.28, 5.996, 17.979], [6.557, 5.885, 22.031], [6.689, 7.373, 17.676], [10.062, 2.068, 23.55], [3.091, -0.024, 16.549], [8.308, 8.473, 23.128], [8.33, 3.343, 17.793], [8.313, 4.477, 21.551], [1.312, 1.753, 21.732], [1.304, 9.725, 21.543], [6.619, 0.527, 19.885], [6.56, 9.765, 23.5], [2.984, 2.682, 16.432], [4.814, 9.726, 21.544], [10.063, 4.511, 23.508], [1.117, 9.619, 19.522], [3.058, 2.065, 23.557], [8.291, 0.718, 18.001], [4.975, 8.917, 17.58], [4.804, 4.475, 21.551], [4.808, 3.218, 23.132], [1.294, 5.643, 17.906], [6.559, 4.512, 23.502], [1.473, 4.344, 19.405], [4.827, 4.584, 19.353], [10.082, 6.984, 18.156], [1.021, 0.288, 17.886], [8.307, 7.002, 21.739], [10.06, 0.634, 22.024], [6.558, 2.071, 23.553], [1.308, 8.469, 23.128], [6.558, 0.636, 22.025], [3.061, 7.319, 23.56], [10.058, 9.763, 23.499], [8.31, 1.753, 21.737], [6.918, 2.188, 16.087], [3.002, 0.09, 19.796], [1.311, 3.218, 23.13], [1.308, 4.474, 21.548], [3.496, 6.256, 12.89], [5.208, 9.92, 15.033], [9.636, 1.422, 13.83], [0.048, 7.399, 16.285], [3.203, 3.182, 19.266], [6.13, 7.597, 12.313], [0.808, 2.744, 18.362], [9.998, 8.331, 11.704], [5.18, 3.688, 17.48], [2.255, 4.183, 12.424], [9.61, 5.9, 14.618], [1.197, 9.278, 16.062], [7.598, 4.789, 15.446], [6.558, 8.555, 19.459], [10.034, 8.325, 19.667], [5.557, 5.77, 13.927], [7.034, 8.825, 13.981], [7.849, 0.26, 14.044], [5.898, 1.46, 13.7], [9.51, 2.893, 15.713]]}, "run_times": ["melt and quench of 2 cells with the learned potential PET-MAD, 64 runs (164 atoms): 2,233 to 5,214 s each on 4 vCPUs (AMD EPYC, Intel Xeon).", "r²SCAN relaxation in VASP, 128 runs (164 atoms): 1,324 to 6,794 s each on 16 vCPUs (AMD EPYC, Intel Xeon).", "HSE06 single point in VASP, 4 runs (164 atoms): 1,535 to 2,508 s each on 16 vCPUs (AMD EPYC)."]}